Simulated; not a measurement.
{"material": "amorphous Al₀.₅Ti₀.₅O₁.₅N₀.₁₇ on 3C-SiC", "family": "amorphous insulators on silicon, germanium and other cubic channels", "design": {"channel": "3C-SiC", "host": "Ti", "guest": "Al", "share": 0.5, "nitrogen": 0.1}, "what": "one cell of amorphous Al₀.₅Ti₀.₅O₁.₅N₀.₁₇", "formula": "Al21Ti21N7O63", "method": "Quenched from the melt with the learned potential PET-MAD, which also gave the vibrations, and relaxed with its cell in r²SCAN (our DFT code). The gap with vibrations is from one snapshot, so its difference from the gap at rest is noisy. A gap is at Γ. It passes over one filled level for every 20 anions, and up to as many empty ones that are spread over fewer than ten atoms. The optical permittivity is from r²SCAN in VASP.", "check_against_measurements": {"summary": "This method failed its check, against internal photoemission from one group on 12 channels and photoemission from seven groups on silicon. Between channels, a change in the insulator's conduction edge over the channel's valence edge was 0.68 eV off (root mean square), where 0.5 was allowed and predicting no change gives 0.70. A change of insulator was 0.69 eV off for electrons, against 0.64, and 0.87 for holes, against 0.92. Without silica, both were about twice as far off as predicting no change. Against internal photoemission, the conduction edges of insulators other than silica lay 0.5 eV too low on silicon, on average, and 0.5 eV too high on germanium. Barriers for holes were 0.7 eV too high on average, and Al₂O₃'s and HfO₂'s on silicon 0.9 to 2.3 eV too high. Nine of the alloy channels weren't compared, SiGe among them. The channel's gap, which the barrier for electrons subtracts, is unchecked, as are the density, the permittivity and the bonds.", "properties": {}}, "caveats": ["By our own rule, a cell is partly crystallised if its cations' strongest Bragg peak is over half a perfect crystal's. Glassy ones have 0.15 to 0.4 of it, and some lie between.", "The hybrid's gaps of these glasses can miss those of real films by about 2 eV either way. Silica's is 9.9 eV against a measured 8.9 (Afanas'ev and Stesmans, 2000)."], "quench_ps": 14.1, "partly_crystallised": false, "density_g_cm3": 3.265, "optical_permittivity_zz": 3.784, "gap_ev": {"r2scan": 2.647, "hse06": 3.824, "dielectric_dependent_pbe0": 4.729, "dielectric_dependent_pbe0_with_vibrations": 4.84}, "cations": {"Al": {"anions_around": 4.476, "median_bond_angstrom": 1.813}, "Ti": {"anions_around": 5.381, "median_bond_angstrom": 1.955}}, "largest_force_left_ev_angstrom": 0.056, "structure_from_learned_potential": {"lattice_angstrom": [[11.091, 0.0, 0.0], [0.0, 11.091, 0.0], [0.0, 0.0, 11.091]], "sites_fractional": [["O", 0.2559, 0.8599, 0.8921], ["Al", 0.719, 0.3658, 0.2556], ["Al", 0.7394, 0.4241, 0.5449], ["Al", 0.1483, 0.8987, 0.6061], ["Ti", 0.8896, 0.8767, 0.8224], ["O", 0.208, 0.0226, 0.6889], ["O", 0.5873, 0.3666, 0.5957], ["O", 0.4351, 0.1901, 0.6657], ["Ti", 0.2119, 0.4057, 0.7741], ["N", 0.3573, 0.0672, 0.8896], ["O", 0.2188, 0.6391, 0.0604], ["Ti", 0.8062, 0.729, 0.56], ["Al", 0.4972, 0.0375, 0.277], ["O", 0.2222, 0.2411, 0.0471], ["O", 0.8128, 0.424, 0.139], ["O", 0.187, 0.2396, 0.7918], ["O", 0.502, 0.648, 0.4054], ["O", 0.6563, 0.5786, 0.2047], ["O", 0.3842, 0.5713, 0.5864], ["Al", 0.4921, 0.1533, 0.8144], ["Ti", 0.3471, 0.5822, 0.38], ["Ti", 0.7483, 0.5839, 0.8117], ["Al", 0.7964, 0.0932, 0.2109], ["Al", 0.3591, 0.1692, 0.0206], ["O", 0.8885, 0.4391, 0.45], ["O", 0.752, 0.7438, 0.3935], ["Ti", 0.0389, 0.5006, 0.5178], ["O", 0.7241, 0.6779, 0.9536], ["O", 0.7357, 0.802, 0.1531], ["Al", 0.5912, 0.2036, 0.0839], ["O", 0.8727, 0.701, 0.7513], ["Ti", 0.9457, 0.4245, 0.7967], ["O", 0.961, 0.1123, 0.4943], ["O", 0.8201, 0.4517, 0.6933], ["O", 0.5616, 0.9053, 0.3305], ["O", 0.0034, 0.2597, 0.0746], ["Ti", 0.579, 0.9157, 0.6566], ["N", 0.5751, 0.9994, 0.8043], ["Ti", 0.0496, 0.6861, 0.7099], ["O", 0.7144, 0.5876, 0.5453], ["Ti", 0.8581, 0.3124, 0.0114], ["O", 0.516, 0.8352, 0.9855], ["Al", 0.0286, 0.9665, 0.0621], ["Ti", 0.427, 0.4114, 0.6087], ["O", 0.5948, 0.5569, 0.7801], ["O", 0.7901, 0.996, 0.3454], ["O", 0.0681, 0.2122, 0.3177], ["N", 0.4353, 0.8432, 0.695], ["Ti", 0.2177, 0.3243, 0.4364], ["Al", 0.1333, 0.2848, 0.1797], ["O", 0.6502, 0.0509, 0.5635], ["O", 0.9163, 0.0331, 0.1401], ["O", 0.6724, 0.4347, 0.3901], ["O", 0.1119, 0.4443, 0.174], ["O", 0.2702, 0.2895, 0.2794], ["Al", 0.2709, 0.173, 0.6536], ["Ti", 0.7336, 0.0853, 0.8558], ["O", 0.7751, 0.2509, 0.5326], ["O", 0.8163, 0.2392, 0.2883], ["O", 0.7539, 0.9215, 0.9229], ["O", 0.0947, 0.0648, 0.9441], ["O", 0.3409, 0.9777, 0.291], ["N", 0.5736, 0.3388, 0.1835], ["O", 0.8576, 0.0345, 0.7615], ["Ti", 0.4438, 0.2881, 0.2921], ["O", 0.4956, 0.2342, 0.9562], ["O", 0.9501, 0.6309, 0.1083], ["Al", 0.6701, 0.8207, 0.0137], ["Ti", 0.4356, 0.9065, 0.8648], ["Al", 0.3516, 0.7047, 0.6721], ["N", 0.0799, 0.4983, 0.688], ["O", 0.1826, 0.5013, 0.4317], ["O", 0.2743, 0.7181, 0.3365], ["O", 0.265, 0.3433, 0.615], ["O", 0.3436, 0.6449, 0.8244], ["O", 0.133, 0.9067, 0.1683], ["Al", 0.2086, 0.0057, 0.8519], ["Ti", 0.6499, 0.6062, 0.3793], ["Al", 0.6215, 0.2066, 0.605], ["Ti", 0.8131, 0.0297, 0.506], ["O", 0.3919, 0.3789, 0.4427], ["O", 0.3821, 0.4204, 0.7852], ["O", 0.6903, 0.7962, 0.6625], ["O", 0.2024, 0.7466, 0.6278], ["N", 0.8496, 0.4865, 0.9235], ["O", 0.1161, 0.4251, 0.9142], ["O", 0.5056, 0.1702, 0.3785], ["O", 0.0299, 0.8608, 0.7072], ["O", 0.0936, 0.6615, 0.8624], ["O", 0.6395, 0.0786, 0.1788], ["Al", 0.1034, 0.093, 0.4231], ["Al", 0.5237, 0.4967, 0.1493], ["Al", 0.4608, 0.5392, 0.8623], ["Ti", 0.9152, 0.2722, 0.4302], ["O", 0.6497, 0.2044, 0.7637], ["O", 0.138, 0.9365, 0.4466], ["O", 0.4897, 0.5341, 0.0087], ["O", 0.4322, 0.1509, 0.1608], ["N", 0.7452, 0.1932, 0.0012], ["O", 0.3995, 0.5037, 0.2489], ["Al", 0.0953, 0.2293, 0.9382], ["Al", 0.7046, 0.8638, 0.2939], ["O", 0.9795, 0.8635, 0.9484], ["O", 0.2269, 0.1602, 0.4968], ["Al", 0.2334, 0.7104, 0.9223], ["Ti", 0.091, 0.544, 0.0554], ["Ti", 0.2249, 0.8756, 0.2973], ["Ti", 0.7997, 0.5914, 0.0845], ["O", 0.9682, 0.6552, 0.5445], ["O", 0.8653, 0.8887, 0.5431], ["O", 0.0589, 0.3274, 0.5134], ["O", 0.9476, 0.2722, 0.8545]]}, "structure_after_r2scan": {"lattice_angstrom": [[11.091, 0.102, 0.113], [0.102, 11.189, -0.138], [0.113, -0.138, 10.98]], "sites_fractional": [["O", 0.2571, 0.8619, 0.8969], ["Al", 0.7151, 0.3665, 0.2574], ["Al", 0.7396, 0.4261, 0.5442], ["Al", 0.1508, 0.8972, 0.603], ["Ti", 0.8898, 0.8741, 0.8194], ["O", 0.2097, 0.0207, 0.6875], ["O", 0.5889, 0.3655, 0.6004], ["O", 0.4348, 0.1884, 0.6672], ["Ti", 0.2094, 0.4061, 0.777], ["N", 0.3579, 0.0657, 0.8886], ["O", 0.2145, 0.6412, 0.0646], ["Ti", 0.8128, 0.7296, 0.5587], ["Al", 0.4982, 0.0305, 0.2677], ["O", 0.2183, 0.241, 0.0474], ["O", 0.8046, 0.43, 0.1406], ["O", 0.1869, 0.241, 0.793], ["O", 0.4965, 0.6526, 0.4158], ["O", 0.646, 0.5825, 0.2103], ["O", 0.3833, 0.5688, 0.592], ["Al", 0.4929, 0.1517, 0.8134], ["Ti", 0.342, 0.5885, 0.3868], ["Ti", 0.7472, 0.5851, 0.8052], ["Al", 0.7918, 0.0933, 0.2056], ["Al", 0.3566, 0.1692, 0.0203], ["O", 0.8878, 0.4347, 0.4458], ["O", 0.7504, 0.7424, 0.3939], ["Ti", 0.0357, 0.4967, 0.5173], ["O", 0.7201, 0.6799, 0.949], ["O", 0.7439, 0.7884, 0.1482], ["Al", 0.5882, 0.2057, 0.0827], ["O", 0.879, 0.6975, 0.751], ["Ti", 0.9436, 0.4242, 0.7969], ["O", 0.9604, 0.1126, 0.4919], ["O", 0.8211, 0.45, 0.6901], ["O", 0.565, 0.9003, 0.3172], ["O", 0.9992, 0.265, 0.0757], ["Ti", 0.5855, 0.9175, 0.6596], ["N", 0.5775, 0.0001, 0.8073], ["Ti", 0.0558, 0.6846, 0.7072], ["O", 0.7178, 0.5915, 0.55], ["Ti", 0.8547, 0.3186, 0.0126], ["O", 0.5182, 0.8444, 0.9944], ["Al", 0.0286, 0.9659, 0.0571], ["Ti", 0.4282, 0.4114, 0.6117], ["O", 0.5938, 0.557, 0.7769], ["O", 0.7899, 0.9927, 0.3362], ["O", 0.0619, 0.201, 0.31], ["N", 0.4444, 0.8422, 0.697], ["Ti", 0.2233, 0.3274, 0.4427], ["Al", 0.1284, 0.2851, 0.1818], ["O", 0.655, 0.051, 0.5624], ["O", 0.91, 0.0331, 0.1282], ["O", 0.6704, 0.4396, 0.3935], ["O", 0.1081, 0.4445, 0.1816], ["O", 0.2661, 0.2905, 0.2827], ["Al", 0.2721, 0.1707, 0.6539], ["Ti", 0.7355, 0.0849, 0.8594], ["O", 0.7758, 0.2531, 0.53], ["O", 0.8109, 0.2385, 0.2844], ["O", 0.7552, 0.9249, 0.9266], ["O", 0.094, 0.0651, 0.9424], ["O", 0.3429, 0.9717, 0.2827], ["N", 0.5683, 0.3388, 0.1896], ["O", 0.8598, 0.0323, 0.7631], ["Ti", 0.4418, 0.2776, 0.2948], ["O", 0.492, 0.2337, 0.9568], ["O", 0.9457, 0.6271, 0.1085], ["Al", 0.6727, 0.823, 0.0131], ["Ti", 0.4379, 0.9066, 0.8699], ["Al", 0.3579, 0.7065, 0.6771], ["N", 0.0776, 0.496, 0.6879], ["O", 0.1855, 0.5005, 0.4379], ["O", 0.267, 0.7218, 0.3412], ["O", 0.267, 0.3423, 0.6184], ["O", 0.3538, 0.6544, 0.8322], ["O", 0.1304, 0.9081, 0.1651], ["Al", 0.2111, 0.0041, 0.8506], ["Ti", 0.645, 0.6094, 0.3848], ["Al", 0.63, 0.2076, 0.6068], ["Ti", 0.8159, 0.0274, 0.498], ["O", 0.397, 0.3754, 0.4444], ["O", 0.3779, 0.4253, 0.7904], ["O", 0.7044, 0.804, 0.6719], ["O", 0.2104, 0.7486, 0.6285], ["N", 0.8431, 0.4891, 0.9223], ["O", 0.1104, 0.4279, 0.918], ["O", 0.5042, 0.1602, 0.3758], ["O", 0.0285, 0.8581, 0.7], ["O", 0.1032, 0.6624, 0.8574], ["O", 0.6372, 0.0769, 0.1693], ["Al", 0.1058, 0.0939, 0.4219], ["Al", 0.5182, 0.497, 0.1559], ["Al", 0.4622, 0.5405, 0.8656], ["Ti", 0.9168, 0.2691, 0.4231], ["O", 0.6506, 0.2014, 0.7657], ["O", 0.141, 0.9391, 0.4445], ["O", 0.4942, 0.5265, 0.0109], ["O", 0.4292, 0.1488, 0.1596], ["N", 0.7439, 0.2008, 0.0015], ["O", 0.3898, 0.5131, 0.2513], ["Al", 0.0919, 0.228, 0.9384], ["Al", 0.7104, 0.8574, 0.2902], ["O", 0.9818, 0.8602, 0.9439], ["O", 0.2273, 0.1611, 0.4962], ["Al", 0.2337, 0.7139, 0.9281], ["Ti", 0.0903, 0.5426, 0.0623], ["Ti", 0.2247, 0.875, 0.2918], ["Ti", 0.793, 0.5985, 0.0855], ["O", 0.9722, 0.6541, 0.5395], ["O", 0.8694, 0.8873, 0.5314], ["O", 0.0601, 0.326, 0.5076], ["O", 0.9478, 0.274, 0.8545]]}, "run_times": ["r²SCAN and HSE06 on the channel's crystal in our DFT code (8 atoms): 9 s on 16 vCPUs (AMD EPYC).", "melt, quench and vibrations of the glass with PET-MAD, 6 runs (112 atoms): 2,227 to 2,305 s each on 4 vCPUs (AMD EPYC).", "r²SCAN relaxation of the glass in our DFT code, 6 runs (112 atoms): 220 to 938 s each on 16 vCPUs (AMD EPYC).", "levels of the glass in our DFT code, once with HSE06 and twice with dielectric-dependent PBE0, 6 runs (112 atoms): 280 to 652 s each on 16 vCPUs (AMD EPYC).", "melt and quench of the insulator on the channel with PET-MAD, 10 runs (240 atoms): 618 to 1,605 s each on 16 vCPUs (AMD EPYC, Intel Xeon).", "r²SCAN relaxation of the stack in our DFT code, 10 runs (240 atoms): 84 to 164 s each on 16 vCPUs (AMD EPYC, Intel Xeon)."]}